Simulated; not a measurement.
{"formula": "TlAlGeS3", "space_group": "P2_1/m", "property": "point defect", "of": {"defect": "As on Ge's site"}, "method": {"name": "r²SCAN supercell at one k-point, searched from several starting structures in PBEsol, corrected for its size, and set against HSE06's band edges", "program": "VASP 6.6.1, with our DFT code for the band edges and the permittivity, and pydefect 0.10.1 for the correction"}, "notes": ["Charges from +1 to −1 were calculated, in a supercell of 48 atoms whose images lie 10.5 Å apart. There, at one mean-value k-point, away from Γ, VASP relaxed twelve defect structures with PBEsol, and then, with r²SCAN, the best at each charge that the defect held. A relaxation stops, often at its first step in the second functional, once it is predicted to gain under 4 meV more in the first or 8 meV in the second, and that gain is counted. One that runs out of steps may have up to 50 meV left. The size correction (after Kumagai and Oba) uses a static permittivity of 14 to 29 by axis.", "Only the nearest neighbours are listed, so longer bonds may be left out.", "The remaining notes are on the crystal's structure and ground state.", "With spin–orbit coupling a gap in r²SCAN is usually too narrow, so it needn't be nearer the real one than the gap without."], "caution": "Some of these results are doubtful; see the notes after them.", "structure": {"cell": {"a": 8.073, "b": 3.593, "c": 10.081, "beta": 110.19}, "sites": [["Tl", "2e", 0.2228, 0.25, 0.2556], ["Al", "2e", 0.6257, 0.25, 0.1481], ["Ge", "2e", 0.1456, 0.25, 0.5592], ["S", "2e", 0.152, 0.25, 0.7917], ["S", "2e", 0.5937, 0.25, 0.9055], ["S", "2e", 0.6422, 0.25, 0.3962]], "relaxed_in": "r²SCAN", "starting_structure": "a calculated one from the Open Quantum Materials Database"}, "values": {"host_band_gap_eV": 1.11, "stable_charges": [1, -1], "transition_levels": [{"charges": "+1/-1", "above_valence_band_eV": 0.54, "below_conduction_band_eV": 0.57}], "formation_energy_with_fermi_level_at_valence_band_top_eV": {"+1": 0.68, "0": 1.54, "-1": 1.76}, "formation_energy_with_fermi_level_in_mid_gap_eV": 1.2, "growth_for_these_energies": {"favours_the_defect": "most", "chemical_potentials_from_elements_at_0_K_eV": {"As": -0.16, "Ge": 0.0}, "in_equilibrium_with": ["the phases into which the crystal would decompose, in its place", "elemental Ge", "solid Tl₃Al₇S₁₂ from the Materials Project", "solid TlAlS₂ from the Materials Project", "solid Tl₂Ge₂S₅ from the Materials Project", "solid GeAsS (structure by analogy)"]}, "capture_of_a_carrier": {"charge_before": 0, "captures": "hole", "zero_phonon_line_eV": 0.86, "relaxation_energy_eV": 0.58, "mean_phonon_energy_meV": 22, "huang_rhys_factor": 26.1, "classical_barrier_to_nonradiative_capture_eV": 0.04, "emission_peak_if_radiative_eV": null, "emission_width_at_300_K_eV": null}}, "ground_state": {"method": "r²SCAN", "program": "our DFT code", "energy_above_hull_meV_per_atom": 59, "magnetic_order": "none"}, "notes_on_the_results": {"notes": ["Aligned by the mean electrostatic potential, HSE06's valence-band top lies 0.13 eV below r²SCAN's, and its conduction-band bottom 0.08 eV above r²SCAN's, whose gap is 0.90 eV with the supercell's settings. These values leave out spin–orbit coupling, which narrows the ground state's gap by 0.20 eV. Unless it is said below, a deep level stays put while those edges move, so its depth changes by that edge's shift.", "The level (+1/−1) takes more than one electron at once (negative U), and there the charge 0 lies 0.33 eV higher.", "At a charge of +1, it has 3 S at 2.25 to 2.35 Å, where Ge had 3 S at 2.33 to 2.42 Å. At a charge of −1, it has 2 S at 2.32 Å, where Ge had 3 S at 2.33 to 2.42 Å (of which 1 S is now 3.66 Å away), and lies 1.0 Å off the site, and one Tl atom has moved 1.4 Å away from the defect's site.", "These energies put the crystal 59 meV per atom above its competing phases of other formulas, so it is taken as level with them, which narrows the chemical potentials' range or fixes them.", "At a charge of 0 the defect can capture a hole from the valence-band top, which frees 0.86 eV. The atoms then move, by 4.1 amu^½ Å in mass-weighted distance, and give 0.58 eV to phonons, so the emission peaks at 0.29 eV. Of that relaxation, 0.10 eV is the correction for the cell's size, mostly for the ions' polarisation beyond it. The motion and its forces are only those within the cell. By the forces that set off that motion, the phonons' mean energy is 22 meV, and so the Huang–Rhys factor is 26. That makes the band 0.27 eV wide at half its height in the cold, and 0.42 eV at 300 K. The two states' parabolas cross 0.04 eV up, which is the classical barrier to capture without light. Any error in HSE06's gap passes into these energies. This capture is at the level (+1/0), 0.86 eV above the valence-band top and 0.25 eV below the conduction-band bottom. That isn't among the levels above, since the state at a charge of 0 misses being stable by 0.33 eV where it comes nearest. In that state, with one unpaired electron and 67% of the atoms' spin on one As, one S and one Ge, it has 2 S at 2.26 to 2.35 Å, where Ge had 3 S at 2.33 to 2.42 Å (of which 1 S is now 2.83 Å away). Stiff modes rule the phonons' mean energy, so the Huang–Rhys factor is a lower bound. By these energies so much of what the capture frees goes to phonons that it would hardly give light, so its peak and width are only for information. In our tests in GaN, this method's emission peaks were 0.15 to 0.9 eV too low.", "No growth is in equilibrium with so unstable a crystal. Its own atoms' chemical potentials are on average 0.06 eV higher than those that are used, and one element's may be many times that, which would shift the formation energies, but not the levels.", "The remaining notes are on the crystal's structure and ground state.", "Without spin–orbit coupling, a narrow gap in r²SCAN of a compound of Sb, Te, Hg or Tl can be too wide as well as too narrow."], "on_the_method": {"known_error": "Twenty donors' levels were 0.15 eV from measured ones on average, but the seven deeper than 0.1 eV were 0.4 off and the worst 1.4; formation energies were 0.5 eV off for Schottky and Frenkel pairs, nearly all in halides, and a like calculation of neutral oxygen vacancies was 0.8 eV off."}}, "run_times": {"this_property": ["Our DFT code, r²SCAN single point, 2 runs (12 atoms): 10 s (40 k-points) and 19 s (144 k-points) on 4 vCPUs (Intel Xeon).", "Our DFT code, HSE06 single point with band energies (12 atoms, 70 k-points, bands at 5 k-points): 5.9 min on 16 vCPUs (Intel Xeon).", "Our DFT code, r²SCAN single point with band energies (12 atoms, 70 k-points, bands at 4 k-points): 11 s on 4 vCPUs (Intel Xeon).", "Our DFT code, r²SCAN DFPT Γ-point phonons, permittivity and Born charges with their ground state (12 atoms, 72 k-points, further k-points of its own for the field's response): 58 s on 16 vCPUs (AMD EPYC).", "Our DFT code, r²SCAN DFPT Γ-point phonons with their ground state (12 atoms, 336 k-points): 74 s on 16 vCPUs (Intel Xeon).", "pydefect, finite-size charge corrections, 13 runs: 2 to 3 s each on 4 vCPUs, summing to 28 s.", "Its runs, timed or not, include those on the perfect crystal, and any on an element, but not those behind its hull of competing phases."]}}